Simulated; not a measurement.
{"formula": "NiCr2O4", "space_group": "Fd-3m", "property": "relaxed structure and ground state", "method": {"name": "LAK", "program": "VASP 6.6.1", "in_general": "The crystal is relaxed with density functional theory in VASP, a plane-wave PAW code, using LAK, a meta-GGA functional, with spin. DFT starts from a learned potential's guess (PET-MAD or PET-OMat) where that lies near the starting structure, and from the starting structure too where the guess goes far. A few collinear magnetic orders are tried wherever a moment survives, and the relaxation keeps the starting symmetry unless such an order lowers it. All this is at 0 K, for perfectly ordered crystals, without zero-point energy, spin–orbit coupling, a Hubbard U or long-range dispersion forces. VASP gives the energies, forces and stresses, and our own optimiser moves the atoms and the cell, with the stress corrected for the finite cutoff."}, "values": {"volume_Å3_per_atom": 10.61, "density_g_per_cm3": 5.07, "formation_energy_eV_per_atom": -2.21, "band_gap_eV": 1.47, "least_direct_gap_eV": 1.47, "magnetic_order": "ferrimagnetic", "net_spin_moment_μB_per_formula_unit": 4.0, "largest_atomic_spin_moment_μB": 2.45}, "structure": {"origin_choice": 2, "cell": {"a": 8.406}, "sites": [["Ni", "8a", 0.125, 0.125, 0.125], ["Cr", "16d", 0.5, 0.5, 0.5], ["O", "32e", 0.2618, 0.2618, 0.2618]], "relaxed_in": "LAK", "starting_structure": "a measured one from the Crystallography Open Database", "before_relaxation": {"space_group": "Fd-3m", "origin_choice": 2, "cell": {"a": 8.309}, "sites": [["Ni", "8a", 0.125, 0.125, 0.125], ["Cr", "16d", 0.5, 0.5, 0.5], ["O", "32e", 0.2615, 0.2615, 0.2615]]}}, "measured": ["Measured at 302 K: a = 8.309 Å (Ueno et al., Acta Crystallographica C, 1999; COD 2009226). The relaxed volume is 3.5% larger. In the measured cell, the relaxed fractional coordinates put every atom within 0.01 Å of its measured place."], "notes_on_the_results": {"notes": ["Relaxed NiCr₂O₄: space group Fd-3m, 14 atoms in the primitive cell, 10.61 Å³ per atom, 5.07 g/cm³", "Neighbours: Ni has 4 O at 1.99 Å [NiO₄ tetrahedron]. Cr has 6 O at 2.01 Å [CrO₆ octahedron, angles 84 to 96°]. O has 1 Ni at 1.99 Å and 3 Cr at 2.01 Å. The shortest Cr–Cr distance is 2.97 Å, Ni–Cr 3.48 Å and Ni–Ni 3.64 Å.", "Formation energy: −2.210 eV per atom, from ferromagnetic fcc Ni (space group Fm-3m), antiferromagnetic bcc Cr (space group Im-3m) and O₂ molecules.", "Magnetism: ferrimagnetic, with a net moment of 4.00 μB per formula unit (μ₀M = 0.628 T). Spins are parallel out to 2.97 Å, and opposed in all of the Cr–Ni pairs at 3.48 Å and in none of the Ni–Ni pairs at 3.64 Å. The moments within atomic spheres, whose radii are about 0.4 of each atom's shortest bond and so grow with it, are Ni −1.63, Cr 2.45, O −0.02 μB.", "This is the lowest state found from 11 collinear starts. On the structure to which parallel spins first relaxed, rougher runs with fewer k-points give the states these energies in meV per Ni or Cr atom, by the share of pairs that are opposed: half of Cr–Cr at 2.96 Å, 3/4 of Cr–Ni at 3.48 Å and none of Ni–Ni at 3.63 Å, −185; 2/3 of Cr–Cr at 2.96 Å, half of Cr–Ni at 3.48 Å and half of Ni–Ni at 3.63 Å, −176; 2/3 of Cr–Cr at 2.96 Å, half of Cr–Ni at 3.48 Å and all of Ni–Ni at 3.63 Å, −174; this order (none of Cr–Cr at 2.96 Å, all of Cr–Ni at 3.48 Å and none of Ni–Ni at 3.63 Å), 0. The lowest of them had no final run. Some spins of a parallel start turned over by themselves, so there is no relaxed parallel state to compare with. The list leaves out further states, from −102 up. In the list, the state at 0 is a metal.", "The state that parallel spins led to gains 203 meV per Ni or Cr atom by a distortion that changes the crystal's symmetry, to which an opposed order led.", "That distortion strains the crystal by up to 1.9% and shifts atoms by up to 0.07 Å, which is averaged out in the structure above. Before that averaging, Cr has 6 O (1 at 1.99, 2 at 2.00 and 3 at 2.02 Å); Ni has 4 O (2 at 1.98 and 2 at 2.01 Å).", "Band gap (LAK): 1.47 eV, direct, at a point near k = (0.8, 0.02, 0). Both edges belong to the majority spin. Here k is in the reciprocal axes of the conventional cell."]}, "run_times": {"this_calculation": ["VASP, LAK single point, 14 runs (14 atoms): from 5.8 min (3×3×3 k-mesh, spin-polarised, light settings) to 26 min (5×5×5 k-mesh, spin-polarised, light settings) on 4 vCPUs, summing to 2.6 h.", "VASP, LAK single point, 7 runs (spin-polarised): from 5.0 min (14 atoms, 128 k-points) to 5.0 h (28 atoms, 64 k-points, light settings) on 16 vCPUs, summing to 7.6 h.", "The learned potential PET-OMat, finite-difference Hessian to precondition DFT's relaxation, 9 runs: from 7 s (14 atoms) to 18 s (28 atoms) on 4 vCPUs, summing to 1.8 min.", "VASP, LAK relaxation, 9 runs (spin-polarised): from 8.7 min (14 atoms, 5×5×5 k-mesh, 3 steps) to 2.5 h (28 atoms, 3×3×3 k-mesh, 8 steps) on 16 vCPUs, summing to 5.2 h.", "VASP, LAK single point with band energies (14 atoms, 128 k-points, bands at 84 k-points, spin-polarised): 13 min on 16 vCPUs (Intel Xeon).", "Together these used 218 vCPU-hours."]}}